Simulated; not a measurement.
{"step": "H in the O vacancy + H on a nearby anion → the vacancy + H₂, in a cell of charge +2", "site": "a vacancy of O", "place": "1.1 Å into the amorphous HfO₂ from interface 1, monolayer WS₂ under amorphous HfO₂", "stack": "amorphous HfO₂ on monolayer WS₂", "series": ["the reactions of one O vacancy (at O160, a vacancy of O) in a stack of amorphous HfO₂ on monolayer WS₂, by the reagent", "H in the O vacancy + H on a nearby anion → the vacancy + H₂, in a cell of charge +2, at the vacancy that O160 leaves in a stack of amorphous HfO₂ on monolayer MoS₂, and in stacks of the same bonding, by the sheet's metal"], "model": "The clean cell has 198 atoms and is 12.7 × 11.0 Å in the plane. It repeats 6 Å of monolayer WS₂ and 13 Å of amorphous HfO₂, with no vacuum. The periodic stack alternates unstrained monolayer WS₂ with amorphous HfO₂, whose outermost O atoms are 11 Å apart, across van der Waals gaps. One S atom has a weak bond of 2.9 Å to an exposed Hf. The oxide's faces have 2.9 hydroxyl groups per nm². The oxide was melted and quenched alone, between flat walls, on the learned potential NEP89, and then annealed on the learned potential PET-MAD, while a restraint kept the film from polarising along the normal. This one was chosen from 8 that r²SCAN+rVV10 relaxed, by their energies, gaps, built-in fields and odd coordinations. It was made with Mo, of which W then replaced all. r²SCAN+rVV10 aged it by keeping whichever of 294 local disturbances lowered it without ordering the glass further, and relaxed its atoms and its period. It is one model of many possible local structures.", "method": "Plane-wave PAW DFT in our DFT code, with waves that fade out about a cutoff of 510 eV and end at 561, the one k-point (¼, ¼, ¼) and 0.01 eV of Gaussian smearing. A model of springs sketched routes for this step, with its possible partners and the sides from which they meet. A learned potential followed those, and proposed 4 routes. The meta-GGA r²SCAN took a single point at each one's top, and relaxed the ends of each, with all atoms free in a fixed lattice. It ran a climbing-image nudged elastic band of five inner images on 2 of them, and the one with about the lowest top is given, with a preference for the named bonds and for low ends. The screened hybrid HSE06 then relaxed that route's ends and band again. The values in the double range-separated hybrid HISS are single points on HSE06's structures. In this stack r²SCAN has rVV10 and HSE06 has D3(BJ), and the others have no dispersion. A charge's periodic images are removed by this study's own solution of Komsa and Pasquarello's model for layered dielectrics. A band edge is the bulk's in the same functional, lined up by the potential in its layer. In the model that corrects for periodic images, the sheet has its bulk crystal's permittivities over one layer's spacing, and a further 0.6 Å of vacuum, with smoothed edges, parts it from the insulator on each side. That width was fitted to the far atoms' potentials in 58 charged states of such stacks with glasses, and in five with h-BN. Every functional's start, top and end were solved with a search for lower electronic states. This is one step at one site of one model, and another mechanism can be lower. The energies have no vibrations, tunnelling or temperature.", "known_errors": "Against 10 measured activation energies of H₂'s reaction with dangling bonds and of the H's loss, with zero-point terms, HSE06 was 0.35 eV off on average (16% of their size). That missed our marks, but beat predicting no change between like cases. The others' mean misses were: HISS 0.36 eV (17%), r²SCAN 0.39 eV (18%). At the Si and Ge of a channel, its barriers counted from H₂ in the gas were on average 0.33 eV too low (21%), and its energies to free an H atom 0.48 eV too high (18%). Some of the measured barriers count from H₂ dissolved in the oxide, which could move that first error by 0.1 eV (6%) either way. Those are all in Si, SiGe, SiC or SiO₂, and no other material's, passivant's or step's energy was checked. In 162 cases drawn at random, a wider search from another seed found a top over 0.1 eV lower in r²SCAN for 11, by up to 1.05 eV (65% of its barrier). In 124 cases, VASP's r²SCAN barrier on the same structures differed by 0.01 eV on average (0.9%).", "notes": ["In HSE06 and r²SCAN an atom over 5 Å away moves by over 0.4 Å between the ends, so the energies may include a change in the stack itself.", "In r²SCAN another route's start, with the reactants placed otherwise, lies 0.52 eV under this one's, so the barrier from there is that much higher.", "The two paths differ in whether Hf52–O143 changes, so some of the functionals' spread may come from that."], "conventions": "The reaction energy is the end's less the start's. Each is this route's own local minimum, with the reactants or the products side by side, and their lowest form can lie well under it. Atoms keep their numbers in the clean stack, but for added ones and the site's own H, which follow those, and z runs across the layers. Each near atom is given in one periodic image, so a bond may cross the cell's edge. An IAO charge is an atom's charge in our DFT code's intrinsic atomic orbitals. This thin cell's gap is wider than the bulk's, so it can hold a carrier on atoms that it would leave in a thick layer.", "bonds_in_HSE06": {"broken": ["Hf52–O95", "Hf74–O143", "Hf75–H199", "O124–H200"], "formed": ["Hf52–O143", "Hf69–O95", "Hf75–O132", "H199–H200"]}, "barrier_eV": {"HSE06": 1.18, "HISS": 1.25, "r²SCAN": 1.06}, "reverse_barrier_eV": {"HSE06": 1.24, "HISS": 1.27, "r²SCAN": 1.13}, "reaction_energy_eV": {"HSE06": -0.06, "HISS": -0.02, "r²SCAN": -0.07}, "agreement_of_the_functionals": {"spread_of_the_barrier": "0.19 eV, or 16% of HSE06's barrier", "all_give_the_reaction_energy_one_sign": true}, "paths": {"HSE06": {"distance_along_it_angstrom": [0.0, 1.47, 3.16, 5.11, 7.57, 9.03, 10.3], "uncorrected_energy_eV": [0.0, 0.43, 1.18, 0.83, 0.06, 0.0, -0.05], "lengths_angstrom": {"Hf52–O95": [2.11, 2.08, 2.05, 2.41, 3.72, 3.79, 3.8], "Hf52–O143": [2.86, 2.59, 2.61, 2.39, 2.12, 2.12, 2.13], "Hf69–O95": [2.96, 2.8, 2.78, 2.42, 2.12, 2.12, 2.12], "Hf69–H199": [1.98, 1.97, 2.07, 2.37, 2.18, 2.2, 2.17], "Hf74–O143": [2.14, 2.18, 2.17, 2.29, 3.48, 3.5, 3.49], "Hf75–O132": [3.32, 2.59, 2.17, 2.29, 2.61, 2.64, 2.67], "Hf75–H199": [2.08, 2.39, 3.79, 3.27, 3.83, 3.83, 4.11], "O124–H200": [0.97, 0.97, 1.33, 2.41, 2.45, 2.69, 3.02], "H199–H200": [2.77, 2.84, 0.96, 0.76, 0.76, 0.75, 0.76]}}, "r²SCAN": {"distance_along_it_angstrom": [0.0, 1.21, 2.6, 4.1, 6.12, 7.69, 8.89], "uncorrected_energy_eV": [0.0, 0.26, 1.06, 0.6, 0.03, -0.05, -0.05], "lengths_angstrom": {"Hf52–O95": [2.1, 2.1, 2.14, 2.85, 3.69, 3.79, 3.79], "Hf69–O95": [2.95, 2.88, 2.77, 2.21, 2.12, 2.11, 2.11], "Hf69–H199": [1.99, 1.98, 2.06, 2.33, 2.17, 2.16, 2.16], "Hf74–O143": [2.16, 2.22, 2.25, 2.46, 3.49, 3.5, 3.5], "Hf75–O132": [3.3, 2.85, 2.27, 2.4, 2.58, 2.61, 2.62], "Hf75–H199": [2.07, 2.35, 3.6, 3.39, 3.85, 4.01, 4.23], "O124–H200": [0.98, 0.97, 1.31, 2.32, 2.38, 3.04, 2.82], "H199–H200": [2.77, 2.56, 0.97, 0.76, 0.76, 0.76, 0.76]}}}, "hydrogen's_vibrations_in_r²SCAN": {"moving_atoms_with_all_others_held": ["H199", "H200"], "harmonic_modes_per_cm": {"start": [573, 763, 914, 1147, 1357, 3464], "top": ["861i", 502, 1050, 1222, 1679, 1743], "end": [244, 352, 408, 1023, 1136, 4092]}, "zero_point_energy_to_add_eV": {"barrier": {"H": -0.125, "D": -0.089}, "reverse_barrier": {"H": -0.066, "D": -0.046}, "reaction_energy": {"H": -0.06, "D": -0.042}}}, "rates": {"about": "Estimates as (kT/h) exp(−barrier/kT), with any zero-point term above, and with no entropy or tunnelling. They are for atoms that already lie as at that end, so the supply of a reactant isn't in them. A barrier under 0.15 eV has none, nor has a path with no top between its ends, or an end that is held or that lies over a dip. The isotope ratio is from the harmonic partition functions of the modes above. An error of 0.1 eV is a factor of 18 at 125 °C, and of 6 at 400 °C.", "forward at 125 °C": {"log10_per_second": {"HSE06": -0.4, "HISS": -1.3, "r²SCAN": 1.1}, "spread_in_decades": 2.4, "rate_over_that_with_D_for_every_moving_H": 3.2}, "forward at 400 °C": {"log10_per_second": {"HSE06": 5.2, "HISS": 4.7, "r²SCAN": 6.1}, "spread_in_decades": 1.4, "rate_over_that_with_D_for_every_moving_H": 2.2}, "reverse at 125 °C": {"log10_per_second": {"HSE06": -1.9, "HISS": -2.3, "r²SCAN": -0.5}, "spread_in_decades": 1.8, "rate_over_that_with_D_for_every_moving_H": 2.7}, "reverse at 400 °C": {"log10_per_second": {"HSE06": 4.4, "HISS": 4.1, "r²SCAN": 5.2}, "spread_in_decades": 1.1, "rate_over_that_with_D_for_every_moving_H": 2.2}}, "electrons_in_HSE06": {"gap of monolayer WS₂, eV": 2.07, "start": {"iao_charges": {"H199": -0.33, "H200": 0.36, "Hf69": 1.51, "Hf75": 1.43, "O124": -0.79}}, "top": {"iao_charges": {"H199": -0.2, "H200": 0.22, "Hf69": 1.55, "Hf75": 1.52, "O124": -0.8}}, "end": {"iao_charges": {"H199": 0.06, "H200": 0.02, "Hf69": 1.54, "Hf75": 1.53, "O124": -0.79}}}, "ends_in_HSE06": {"start": [{"atom": "H199", "bonds_angstrom": {"Hf69": 1.984, "Hf75": 2.08}, "bond_angles_degrees": [102.6]}, {"atom": "H200", "bonds_angstrom": {"O124": 0.97}}, {"atom": "Hf69", "bonds_angstrom": {"O129": 1.946, "H199": 1.984, "O190": 2.009, "O178": 2.122, "O166": 2.143, "O124": 2.341}}, {"atom": "Hf75", "bonds_angstrom": {"O128": 1.953, "O166": 1.997, "O143": 2.007, "O139": 2.07, "H199": 2.08, "O95": 2.227}}, {"atom": "O124", "bonds_angstrom": {"H200": 0.97, "Hf73": 2.319, "Hf69": 2.341, "Hf53": 2.369}, "bond_angles_degrees": [91.3, 97.8, 102.6, 104.9, 116.6, 144.1]}], "end": [{"atom": "H199", "bonds_angstrom": {"H200": 0.76, "Hf69": 2.173}, "bond_angles_degrees": [80.9]}, {"atom": "H200", "bonds_angstrom": {"H199": 0.76}}, {"atom": "Hf69", "bonds_angstrom": {"O129": 1.969, "O95": 2.119, "O190": 2.119, "O124": 2.129, "H199": 2.173, "O178": 2.199, "O166": 2.274}}, {"atom": "Hf75", "bonds_angstrom": {"O128": 1.953, "O166": 2.026, "O143": 2.032, "O95": 2.095, "O139": 2.106, "O132": 2.667}}, {"atom": "O124", "bonds_angstrom": {"Hf53": 2.114, "Hf69": 2.129, "Hf73": 2.138}, "bond_angles_degrees": [98.8, 107.3, 145.0]}]}, "near_atoms_in_HSE06_angstrom": {"start": {"H200": [0.84, -0.58, -0.31], "H199": [-1.83, 0.16, -0.07], "O124": [0.89, -0.67, 0.65], "Hf69": [-1.3, -1.41, 1.03], "O183": [1.14, 2.04, 0.42], "O95": [-1.27, 1.33, 2.15], "Hf53": [2.52, 0.91, 1.32], "S7": [0.37, -0.43, -2.74], "O178": [0.03, -2.98, 0.5], "Hf77": [-0.59, 2.91, 0.92], "Hf73": [1.76, -2.66, 1.46], "O129": [-1.05, -1.67, 2.94], "O110": [1.72, 0.75, 3.1], "O166": [-3.14, -0.74, 1.89], "O190": [-2.36, -3.05, 0.58], "O157": [3.17, -1.13, 1.8], "O139": [-2.6, 2.87, 0.26], "S2": [-2.82, -0.44, -2.74], "O105": [1.53, -2.23, 3.36], "S27": [-1.23, -3.19, -2.75], "Hf75": [-3.24, 1.1, 1.14], "W6": [-1.23, -1.35, -4.29], "Hf63": [-0.98, -4.61, 1.26], "Hf52": [-1.26, 2.14, 4.1], "Hf83": [-3.09, -1.32, 3.85], "O143": [-3.66, 2.45, 2.56], "O128": [-4.8, 0.73, 0.02], "Hf74": [-4.11, 4.02, 1.18], "O132": [-5.79, 1.39, 3.24], "O99": [-5.86, 3.16, 0.97]}, "top, those over 0.1 Å from the start": {"H200": [0.0, 0.0, 0.0], "H199": [-0.87, 0.25, -0.31], "O124": [0.93, -0.59, 0.74], "Hf69": [-1.3, -1.22, 1.07], "O183": [1.02, 2.14, 0.44], "O95": [-1.09, 1.26, 2.29], "Hf53": [2.39, 0.92, 1.23], "S7": [0.43, -0.56, -2.77], "O178": [-0.04, -2.87, 0.56], "Hf77": [-0.78, 2.79, 1.0], "Hf73": [1.72, -2.52, 1.42], "O129": [-1.14, -1.59, 2.96], "O166": [-3.17, -0.46, 1.8], "O190": [-2.42, -2.86, 0.6], "O139": [-2.83, 2.62, 0.39], "S2": [-2.76, -0.56, -2.75], "O105": [1.45, -2.16, 3.33], "S27": [-1.18, -3.3, -2.75], "Hf75": [-4.1, 1.27, 1.38], "W6": [-1.17, -1.47, -4.3], "Hf63": [-1.03, -4.53, 1.27], "Hf83": [-3.11, -1.18, 3.8], "O143": [-3.44, 2.66, 2.76], "O128": [-5.19, 0.73, -0.14], "Hf74": [-3.92, 4.17, 1.28], "O132": [-5.54, 1.26, 3.0], "O99": [-5.58, 3.07, 1.14]}, "end, those over 0.1 Å from the start": {"H200": [-1.34, -0.82, -1.05], "H199": [-1.52, -1.56, -1.02], "O124": [0.94, -0.69, 0.91], "Hf69": [-1.11, -1.21, 1.09], "O95": [-1.54, 0.84, 0.79], "Hf53": [2.39, 0.8, 1.29], "S7": [0.22, -0.24, -2.85], "Hf77": [-0.72, 2.84, 0.84], "Hf73": [1.8, -2.57, 1.46], "O129": [-0.98, -1.63, 3.01], "O110": [1.79, 0.67, 3.17], "O190": [-2.28, -2.92, 0.63], "O157": [3.3, -1.16, 1.86], "O139": [-2.89, 3.0, 0.6], "S2": [-2.97, -0.25, -2.85], "O105": [1.64, -2.31, 3.4], "S27": [-1.38, -3.01, -2.87], "Hf75": [-3.55, 1.14, 1.32], "W6": [-1.37, -1.16, -4.39], "Hf52": [-1.37, 2.13, 4.36], "Hf83": [-2.98, -1.34, 3.9], "O143": [-3.11, 1.88, 3.16], "O128": [-4.89, 0.68, -0.02], "Hf74": [-4.32, 4.31, 0.98], "O132": [-5.56, 1.27, 3.06], "O99": [-5.77, 3.03, 1.05]}}, "other_routes_in_r²SCAN": ["Its top lies 0.11 eV over the given one's."], "run_times": ["r²SCAN relaxation in our DFT code (198 atoms): 143 s on 16 vCPUs (AMD EPYC).", "r²SCAN single point with a search for lower states in our DFT code, 4 runs (198 to 199 atoms): 217 to 392 s each on 16 vCPUs (AMD EPYC, Intel Xeon).", "sketches of the reaction's routes from a model of springs: 5 s on 2 vCPUs (Intel Xeon).", "searches for saddles and their ends with a learned potential, and not DFT (199 atoms): 19 s on one shared H100.", "r²SCAN single point in our DFT code, 4 runs (199 atoms): 45 to 207 s each on 16 vCPUs (AMD EPYC, Intel Xeon, Intel Xeon 6975P-C).", "r²SCAN relaxation of a reaction's end in our DFT code, 8 runs (199 atoms): 236 to 520 s each on 16 vCPUs (AMD EPYC 9755, Intel Xeon, Intel Xeon 6975P-C).", "r²SCAN elastic band in our DFT code, 2 runs (199 atoms): 1,862 to 3,066 s each on 16 vCPUs (Intel Xeon).", "HSE06 relaxation in our DFT code (198 atoms): 1,190 s on 16 vCPUs (AMD EPYC).", "HSE06 single point with a search for lower states in our DFT code (198 atoms): 57 s on one H200.", "HSE06 relaxation of a reaction's end in our DFT code, 2 runs (199 atoms): 619 to 1,435 s each on 16 vCPUs (Intel Xeon).", "HSE06 elastic band in our DFT code (199 atoms): 4,127 s on 32 vCPUs (AMD EPYC).", "HSE06 single point with a search for lower states in our DFT code, 3 runs (199 atoms): 54 to 55 s each on one H100.", "HISS single point with a search for lower states in our DFT code, 4 runs (198 to 199 atoms): 75 to 91 s each on one H100.", "r²SCAN displacements of hydrogen in our DFT code, 3 runs (199 atoms): 745 to 1,194 s each on 16 vCPUs (Intel Xeon)."]}